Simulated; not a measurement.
{"formula": "Y2Ir3AuGa4", "space_group": "P-4m2", "property": "Mössbauer parameters", "of": {"nucleus": "193Ir"}, "method": {"name": "r²SCAN", "program": "dft", "known_error": "These runs use's own PAW data, which differ from the ground state's."}, "notes": ["Spin–orbit coupling is left out, which can move the gradients at and beside Ir and Au. In our tests it moved some heavy elements' by next to nothing, and Bi's in Bi₂Se₃ by over half."], "caution": "Some of these results are doubtful; see the notes after them.", "structure": {"cell": {"a": 4.087, "c": 10.871}, "sites": [["Y", "2g", 0, 0.5, 0.2588], ["Ir", "1a", 0, 0, 0], ["Ir", "2g", 0, 0.5, 0.6368], ["Au", "1b", 0.5, 0.5, 0], ["Ga", "1c", 0.5, 0.5, 0.5], ["Ga", "1d", 0, 0, 0.5], ["Ga", "2g", 0, 0.5, 0.862]], "relaxed_in": "r²SCAN", "starting_structure": "a calculated one from the Alexandria database"}, "values": {"sites": {"Ir1": {"isomer_shift_mm_per_s": -0.57, "quadrupole_splitting_mm_per_s": -0.06, "Vzz_1e21_V_per_m2": -0.38, "asymmetry": 0, "Vzz_axis": "along c"}, "Ir2": {"isomer_shift_mm_per_s": 1.13, "quadrupole_splitting_mm_per_s": -2.03, "Vzz_1e21_V_per_m2": -13.1, "asymmetry": 0.07, "Vzz_axis": "along c (towards a neighbouring Ga)"}}, "mean_isomer_shift_mm_per_s": 0.56}, "ground_state": {"method": "r²SCAN", "program": "dft", "energy_above_hull_meV_per_atom": 68, "magnetic_order": "none"}, "notes_on_the_results": {"notes": ["The parameters are for atoms at rest. Velocities are for the γ ray of 73 keV. The splitting has the sign of eQVzz, for the ground level's tabulated quadrupole moment Q of +751 mb (Stone, IAEA, INDC(NDS)-0833, 2021). A site's number counts its element's sites in the structure's order.", "At Ir1, a coarser mesh of k-points changes the quadrupole splitting by 0.01 mm/s.", "By Löwdin's projections in the DFT code, Ir1's d orbitals hold 8.15 electrons, and dxy + dx²−y² − (dxz + dyz)/2 − dz² is −0.06, with z along the axis of Vzz; Ir2's d orbitals hold 8.20 electrons, and dxy + dx²−y² − (dxz + dyz)/2 − dz² is +0.05, with z along the axis of Vzz. These counts move charge from anions to cations, so they compare only between sites with like neighbours, and to about 0.03 electron. A positive imbalance makes Vzz more positive, but uneven p orbitals, which aren't counted, often outweigh it.", "The isomer shift is against Ir metal, from the density at the nucleus by a straight line that is fitted to the measured shifts of 7 sites. So few sites make the known error itself unsure, and five of them are complex ions, which we calculated in salts of our own choice."]}, "run_times": {"this_property": ["r²SCAN single point with electric field gradients (10 atoms, 2,250 k-points): 2.0 min on 4 vCPUs (Intel Xeon).", "r²SCAN single point with electric field gradients on a coarser k-mesh as a check (10 atoms, 968 k-points): 2.3 min on 4 vCPUs (Intel Xeon).", "r²SCAN single point (10 atoms, 486 k-points): 63 s on 4 vCPUs (Intel Xeon).", "Together these used 21 vCPU-minutes."]}}